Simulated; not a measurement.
{"formula": "La8MgAl7O24", "space_group": "Pm-3m", "property": "phonon spectrum", "method": {"name": "harmonic phonons by finite displacements in r²SCAN", "program": "Our DFT code for the forces and phonopy 4.13 for the interpolation, with our own scripts for the force constants and sums", "known_error": "In our tests of r²SCAN, 11 of 136 crystals with a measured structure had an imaginary mode, and in 7 crystals whose lowest mode was at 20i to 73i cm⁻¹, VASP's lay within 9 cm⁻¹ of it."}, "notes": ["The force constants are from frozen waves at 4 distinct wavevectors, on a superlattice that is at least 15 Å across.", "The electrons are smeared by 0.15 eV, which weakens any anomaly that comes from the Fermi surface.", "The zone's boundary is listed only where a wave doubles the cell.", "But for a few atoms, the crystal's cell is nearly 8 copies of a smaller one.", "The smaller cell's bands and phonon branches are folded into this one's zone, so a gap may be direct, or a state or mode lie at Γ, only by that folding.", "In a metal an imaginary mode can depend on the functional: in our test on a compound without moments, one of about 70i cm⁻¹ in r²SCAN was a real 75 in PBEsol.", "The k-points can move a metal's low modes far: in our tests a denser mesh raised one by half in one metal, and made a large imaginary one real in another.", "The dispersion's lines are in the reciprocal axes of the conventional cell, and run from Γ up to the wave that doubles the primitive cell. A point with * is interpolated, which is least sure for the lowest branches, and can make a real mode imaginary. Only the lowest and the highest modes are listed, and … stands for the rest.", "A negative frequency is an imaginary one."], "caution": "Some of these results are doubtful; see the notes after them.", "structure": {"cell": {"a": 7.609}, "sites": [["La", "8g", 0.2488, 0.2488, 0.2488], ["Mg", "1a", 0, 0, 0], ["Al", "1b", 0.5, 0.5, 0.5], ["Al", "3c", 0, 0.5, 0.5], ["Al", "3d", 0.5, 0, 0], ["O", "6e", 0.2606, 0, 0], ["O", "6f", 0.2503, 0.5, 0.5], ["O", "12h", 0.2519, 0.5, 0]], "relaxed_in": "r²SCAN", "starting_structure": "a calculated one from the Materials Project"}, "values": {"has_imaginary_modes": true, "most_imaginary_frequency_cm-1": -118, "most_imaginary_at": "Γ", "highest_frequency_cm-1": 782, "optical_frequencies_at_gamma_cm-1": [-118, -118, -118, 55, 55, 55, 81, 86, 86, 86, 86, 86, 89, 89, 89, 122, 122, 122, 125, 125, 125, 131, 131, 131, 147, 147, 147, 152, 152, 152, 217, 217, 217, 226, 226, 226, 283, 283, 283, 303, 303, 303, 305, 305, 305, 308, 308, 308, 339, 339, 339, 344, 344, 344, 344, 344, 344, 350, 350, 350, 362, 362, 362, 374, 374, 374, 403, 403, 403, 406, 406, 406, 418, 418, 418, 454, 454, 454, 465, 465, 465, 476, 476, 484, 488, 488, 488, 501, 501, 501, 525, 525, 525, 526, 526, 585, 585, 585, 628, 631, 631, 631, 643, 643, 643, 648, 648, 648, 652, 652, 726, 728, 728, 746, 746, 746, 778], "frequencies_at_zone_boundary_cm-1": {"X": [-87, -55, 75, 75, 75, 75, 84, 86, 88, 89, 106, 106, 109, 110, 110, 110, 112, 118, 125, 125, 126, 126, 142, 144, 148, 149, 158, 158, 165, 165, 178, 178, 179, 179, 188, 188, 189, 189, 247, 261, 261, 262, 266, 270, 270, 272, 279, 279, 303, 305, 305, 307, 307, 315, 319, 323, 323, 334, 334, 344, 352, 366, 393, 393, 394, 396, 396, 409, 409, 412, 413, 413, 415, 415, 428, 428, 430, 435, 439, 439, 458, 458, 458, 464, 476, 480, 481, 481, 487, 487, 496, 499, 507, 508, 537, 537, 544, 557, 557, 560, 560, 560, 578, 606, 634, 634, 643, 643, 646, 646, 650, 676, 698, 714, 716, 732, 746, 746, 761, 776], "M": [83, 84, 84, 84, 96, 97, 97, 102, 102, 105, 105, 110, 111, 111, 112, 113, 130, 131, 131, 132, 134, 134, 134, 136, 141, 152, 152, 165, 174, 174, 180, 182, 185, 185, 187, 193, 193, 195, 199, 201, 225, 225, 232, 240, 253, 253, 267, 271, 291, 294, 294, 299, 321, 321, 327, 327, 335, 364, 364, 364, 377, 388, 388, 399, 402, 405, 405, 408, 413, 413, 423, 423, 424, 429, 433, 434, 434, 436, 436, 443, 443, 445, 451, 456, 456, 463, 466, 474, 507, 510, 510, 518, 520, 528, 528, 532, 532, 534, 539, 563, 570, 570, 576, 585, 593, 606, 606, 638, 643, 643, 682, 696, 696, 712, 720, 738, 746, 750, 750, 779], "R": [105, 105, 105, 105, 105, 105, 105, 105, 105, 106, 106, 106, 106, 106, 112, 112, 121, 123, 123, 123, 124, 124, 124, 126, 167, 167, 167, 179, 179, 179, 181, 181, 181, 185, 185, 185, 187, 187, 188, 188, 188, 194, 194, 199, 199, 199, 208, 210, 339, 339, 339, 351, 366, 366, 366, 368, 368, 368, 382, 382, 382, 388, 388, 388, 389, 389, 389, 389, 389, 389, 396, 396, 433, 433, 433, 439, 439, 439, 442, 442, 442, 450, 450, 458, 458, 458, 470, 470, 510, 510, 510, 514, 514, 514, 518, 523, 570, 570, 570, 570, 570, 572, 572, 572, 585, 585, 585, 614, 614, 614, 712, 712, 721, 721, 721, 722, 742, 742, 742, 782]}, "dispersion_cm-1": {"(ζ, 0, 0)": {"ζ = 0": [-118, -118, -118, 0, 0, 0, 55, 55, 55, 81, 86, 86, 86, 86, 86, 89, 89, 89, 122, 122, 122, 125, 125, 125, 131, 131, 131, 147, 147, 147, 152, 152, 152, 217, 217, 217, 226, 226, 226, "…", 652, 652, 726, 728, 728, 746, 746, 746, 778], "ζ = 1/4*": [-108, -59, -59, 29, 47, 47, 69, 83, 85, 85, 86, 87, 89, 93, 95, 95, 104, 104, 119, 119, 125, 125, "…", 724, 731, 746, 746, 754, 777], "ζ = 1/2": [-87, -55, 75, 75, 75, 75, 84, 86, 88, 89, 106, 106, 109, 110, 110, 110, 112, 118, 125, 125, "…", 716, 732, 746, 746, 761, 776]}, "(ζ, ζ, 0)": {"ζ = 0": [-118, -118, -118, 0, 0, 0, 55, 55, 55, 81, 86, 86, 86, 86, 86, 89, 89, 89, 122, 122, 122, 125, 125, 125, 131, 131, 131, 147, 147, 147, 152, 152, 152, 217, 217, 217, 226, 226, 226, "…", 652, 652, 726, 728, 728, 746, 746, 746, 778], "ζ = 1/4*": [-71, 40, 58, 62, 70, 85, 86, 86, 90, 91, 92, 93, 93, 94, 95, 96, "…", 726, 746, 747, 756, 777], "ζ = 1/2": [83, 84, 84, 84, 96, 97, 97, 102, 102, 105, 105, 110, 111, 111, 112, 113, 130, 131, 131, 132, "…", 720, 738, 746, 750, 750, 779]}, "(ζ, ζ, ζ)": {"ζ = 0": [-118, -118, -118, 0, 0, 0, 55, 55, 55, 81, 86, 86, 86, 86, 86, 89, 89, 89, 122, 122, 122, 125, 125, 125, 131, 131, 131, 147, 147, 147, 152, 152, 152, 217, 217, 217, 226, 226, 226, "…", 652, 652, 726, 728, 728, 746, 746, 746, 778], "ζ = 1/4*": [30, 69, 69, 89, 91, 91, 91, 92, 92, 95, 95, 96, 97, 97, 101, 115, 120, 120, 124, 124, 124, 125, 125, "…", 723, 724, 724, 745, 745, 756, 778], "ζ = 1/2": [105, 105, 105, 105, 105, 105, 105, 105, 105, 106, 106, 106, 106, 106, 112, 112, 121, 123, 123, 123, 124, 124, 124, 126, 167, 167, 167, 179, 179, 179, 181, 181, 181, 185, 185, 185, 187, 187, "…", 712, 712, 721, 721, 721, 722, 742, 742, 742, 782]}}, "density_of_states": {"bin_width_cm-1": 40, "percent_of_modes": [0, 2, 12, 10, 5, 5, 5, 5, 5, 6, 11, 7, 5, 6, 3, 5, 2, 3, 4, 1], "percent_imaginary": 0.7}, "mean_frequency_cm-1": null, "zero_point_energy_meV_per_atom": null, "vibrational_entropy_J_per_K_mol_atoms": null, "isochoric_heat_capacity_J_per_K_mol_atoms": null}, "ground_state": {"method": "r²SCAN", "program": "our DFT code", "energy_above_hull_meV_per_atom": 31, "magnetic_order": "none"}, "notes_on_the_results": {"notes": ["The imaginary modes weren't calculated again with more k-points, although too few can make one where the bands are steep.", "There are imaginary modes at 2 of the 4 wavevectors that were calculated. The lowest calculated mode is 118i cm⁻¹ at Γ. It has 100% of its kinetic energy on O. O moves furthest. So the crystal, as calculated, would distort at 0 K, unless zero-point motion prevents it. Heat can make such a structure stable, which harmonic phonons can't show.", "The sums over the modes don't count as values, since they need every mode to be real. With every imaginary mode, which is 0.7% of all, taken as a real one of the same size, the sums over the zone give a mean frequency of 357 cm⁻¹, a zero-point energy of 66.4 meV per atom, and at 298 K an entropy of 19.8 and a heat capacity of 19.0 J/(K·mol of atoms). The lowest gap in the spectrum runs from 761 to 776 cm⁻¹.", "It's calculated as a metal, without LO–TO splitting, so if the real crystal has a gap, the top of each band of modes may be too low.", "The remaining notes are on the crystal's structure and ground state.", "The ground state's Fermi level lies less than 0.1 eV below a gap of about 4.0 eV, with 1 hole between them for every 40 atoms. A functional without exact exchange, or a high symmetry, can spread out a carrier that the real crystal traps."]}, "run_times": {"this_property": ["Our DFT code, r²SCAN single point, 37 runs: from 13 s (40 atoms, 128 k-points) to 2.5 min (80 atoms, 4×4×4 k-mesh) on 16 vCPUs, summing to 51 min.", "phonopy, phonon spectrum and thermal properties from given force constants (40 atoms): 2 s on 4 vCPUs (Intel Xeon).", "phonopy, phonon density of states from given force constants (40 atoms): 2 s on 4 vCPUs (Intel Xeon).", "phonopy, phonon dispersion from given force constants (40 atoms): 2 s on 4 vCPUs (Intel Xeon).", "Together these used 14 vCPU-hours."]}}